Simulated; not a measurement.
{"formula": "K3As2Br9", "space_group": "P-3m1", "property": "refractive index and optical absorption", "method": {"name": "r²SCAN+rVV10 by independent particles, moved to HSE06's gap, without excitons, local fields, phonons or spin–orbit coupling", "program": "dft", "known_error": "In our tests on 54 crystals with direct gaps over 1.2 eV, it missed the refractive index measured below the gap by 3% on average, while Abbe numbers were about a quarter too high, and absorption near the edge was often only half the measured."}, "notes": ["The onsets share the error of HSE06's gap. In our tests on 150 semiconductors to which it gave 1 to 4 eV, HSE06 missed the measured gap by 0.3 eV on average, and was up to about 1 eV too narrow in ionic ones.", "The remaining notes are on the crystal's structure and ground state.", "The gap of a halide in r²SCAN+rVV10 is typically 25 to 35% too narrow, by our tests."], "structure": {"cell": {"a": 7.446, "c": 9.195}, "sites": [["K", "1a", 0, 0, 0], ["K", "2d", "1/3", "2/3", 0.3152], ["As", "2d", "1/3", "2/3", 0.8081], ["Br", "3e", 0.5, 0, 0], ["Br", "6i", 0.1696, 0.8304, 0.6637]], "relaxed_in": "r²SCAN+rVV10", "starting_structure": "a calculated one, made by putting other elements into a structure from the Materials Project or the Crystallography Open Database and relaxing it with the learned potential PET-OMat"}, "values": {"refractive_index_at_long_wavelengths": 2.26, "electronic_permittivity": 5.11, "refractive_index_at_589_nm": 2.53, "refractive_index_at_589_nm_by_polarisation": {"across c": 2.51, "along c": 2.56}, "birefringence_at_long_wavelengths": 0.016, "birefringence_at_589_nm": 0.047, "abbe_number": null, "onset_of_direct_absorption_at_1_per_μm_eV": 2.47, "onset_above_band_gap_eV": 0.06, "onset_of_direct_absorption_at_10_per_μm_eV": 2.8, "direct_absorption_at_589_nm_per_μm": 0, "efficiency_of_an_ideal_solar_cell_0.5_μm_thick_by_direct_absorption_percent": 12.4}, "ground_state": {"method": "r²SCAN+rVV10", "program": "dft", "energy_above_hull_meV_per_atom": 10, "magnetic_order": "none"}, "notes_on_the_results": {"notes": ["Every transition is moved up by 0.44 eV, which makes the least direct gap 2.42 eV, as in HSE06. That is also its band gap, to within 0.02 eV.", "The transition across r²SCAN+rVV10's least direct gap, at Γ, is allowed: its Kane energy 2|p|²/m is 2.24 eV, as a mean over polarisations (0.00 across c and 6.7 along c).", "Some polarisation reaches 1 per μm at 2.43 eV, and at 2.74 eV all of them do, a spread of 0.32 eV. By axis, it is first reached at 2.74 eV across c and 2.43 eV along c.", "Up to 9 eV, the mean ε₂, smoothed by 0.1 eV, has peaks of 8.7 at 3.6 eV and 5.4 at 4.9 eV.", "The mean index rises by 0.3569 from 656 to 486 nm, for an Abbe number of 4.3, which doesn't count, since the crystal absorbs at or near those wavelengths.", "Sunlight (AM1.5G) offers 7.3 mA/cm² above the band gap of 2.41 eV, of which a film 500 nm thick on a mirror, with no reflection at its front, absorbs 6.4. With only the radiative loss of a perfect absorber with that gap, a film's efficiency would be 12.4%.", "The remaining notes are on the crystal's structure and ground state.", "The crystal lies 10 meV per atom above another structure of this formula, one built by analogy with a form of K₃Mo₂Br₉, in space group P6_3/m."]}, "run_times": {"this_property": ["HSE06 single point with band energies (14 atoms, 18 k-points, bands at 4 k-points): 25 s on 16 vCPUs (Intel Xeon).", "r²SCAN+rVV10 single point with independent-particle optics (14 atoms, 36 k-points, 137 bands, k·p interpolation between the k-points): 81 s on 4 vCPUs (Intel Xeon).", "r²SCAN+rVV10 single point with independent-particle optics (14 atoms, 36 k-points, 1 k-point for the optics, 28 empty bands): 34 s on 4 vCPUs (Intel Xeon).", "Together these used 14 vCPU-minutes."]}}